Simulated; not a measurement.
{"formula": "TaMoNi14", "space_group": "P4/mmm", "property": "orbital make-up of the electronic states", "method": {"name": "r²SCAN, with Löwdin's projections of the states", "program": "our DFT code", "known_error": "In our tests on 61 crystals, our DFT code and VASP agreed within 0.05 eV on a centre and 1 point on a share nine times in ten, but another choice of orbitals often changes a share by 10 to 60% of itself, and typically moves a centre by 0.1 eV, or by 0.3 for an early metal's d and 0.7 for a metal's p."}, "notes": ["Our DFT code projects the states on free atoms' orbitals, made orthogonal by Löwdin's method, and our own script averages over energy, so counts and shares are approximate.", "A shell's centre is the mean energy of the middle 80% of its filled states, over all its element's atoms, and its marks are the means around their 10% and 90% points. Its count includes its share of the bonds, so a formally empty shell has one too.", "Energies are from the Fermi level, and states are counted down to −12 eV, or −17 for Ta 5d and Mo 4d. A shell may have gaps between its marks, so its centre is a mean and needn't be a level. Weight in a distant band can pull a mark far out, and the centre too.", "Densities of states are of both spins, and are converged to about 5%, except beside narrow peaks and in dips. Those at the Fermi level are averaged over about 0.1 eV, so beside a steep edge they take in its tail.", "The rest of the states lies in shells that aren't named, such as most elements' outer s, or in no orbital, as between the atoms. Most metals' empty p shells aren't projected on, so their neighbours' counts and shares take in part of that weight.", "These states are calculated without spin–orbit coupling, which would split Ta 5d.", "The remaining notes are on the crystal's structure and ground state.", "r²SCAN can give a metal moments that are too large, or that the real one lacks, and can choose the wrong order."], "caution": "The crystal's structure or ground state is in some doubt; see the notes after the results.", "values": {"filled_shells": {"Ta 5d": {"electrons_per_atom": 4.1, "centre_eV": -3.72, "lower_mark_eV": -5.5, "upper_mark_eV": -1.3}, "Mo 4d": {"electrons_per_atom": 5.4, "centre_eV": -3.62, "lower_mark_eV": -5.5, "upper_mark_eV": -0.9}, "Ni 3d": {"electrons_per_atom": 8.8, "centre_eV": -2.18, "lower_mark_eV": -4.1, "upper_mark_eV": -0.6}}, "states_at_the_fermi_level_per_eV_per_atom": 0.99, "mean_states_per_eV_per_atom_in_ranges_from_the_fermi_level": {"−1.5 to 0 eV": 1.79, "−0.3 to 0 eV": 1.23, "0 to 0.3 eV": 0.71, "0 to 1.5 eV": 0.76}, "shares_at_the_fermi_level_percent": {"Ni 3d": 89, "Mo 4d": 5, "Ta 5d": 1, "the rest": 5}, "states_at_the_fermi_level_per_eV_per_atom_of_its_element": {"Ta 5d": 0.21, "Mo 4d": 0.77, "Ni 3d": 1.01}}, "structure": {"cell": {"a": 5.05, "c": 6.998}, "sites": [["Ta", "1a", 0, 0, 0], ["Mo", "1c", 0.5, 0.5, 0], ["Ni", "1b", 0, 0, 0.5], ["Ni", "1d", 0.5, 0.5, 0.5], ["Ni", "2e", 0, 0.5, 0.5], ["Ni", "2f", 0, 0.5, 0], ["Ni", "8r", 0.2518, 0.2518, 0.2562]], "relaxed_in": "r²SCAN", "starting_structure": "a calculated one from the Alexandria database"}, "ground_state": {"method": "r²SCAN", "program": "our DFT code", "energy_above_hull_meV_per_atom": 39, "magnetic_order": "ferromagnetic", "kind_of_order_is_decided_in_this_method": false}, "notes_on_the_results": {"notes": ["Within 1.5 eV of the Fermi level the density of states, per eV and atom and averaged over about 0.1 eV, is highest (2.53) at the lower end of that range. Within 1.5 eV of the Fermi level it is lowest (0.47) at the upper end of that range.", "The remaining notes are on the crystal's structure and ground state.", "The magnetic order is undecided, since the lowest states are too close to rank with confidence."]}, "run_times": {"this_property": ["Our DFT code, r²SCAN single point with density of states (16 atoms, 245 k-points, 1,690-point k-mesh for the density of states, spin-polarised): 1.8 min on 16 vCPUs (Intel Xeon)."]}}